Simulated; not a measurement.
{"material": "amorphous Ti₈₂Bi₁₈ oxide", "nominal_atomic_percent": {"Bi": 6.19, "O": 65.64, "Ti": 28.18}, "how_its_cells_were_made": "The learned potential PET-MAD-S 1.6 cooled 6 melts of about 99 atoms (starting temperature 2900 to 3500 K) at 64 to 77 K/ps, with its pressure corrected to DFT's, to 45% of their starting temperature, and then to 300 K in a few ps. VASP, in r²SCAN+rVV10 without spin, then relaxed each glass's atoms and volume at 0 K. Springs kept the hot anions from pairing. So fast a quench leaves more disorder than a real glass has, and the composition may really crystallise or unmix.", "cells": 6, "density": {"method": "The volume that VASP's r²SCAN+rVV10 gave after the learned potential's quench.", "known_error": "It was 4% from the measured density (root mean square) in 45 oxide glasses and dense films.", "g_per_cm3": 4.97}, "thermal_conductivity": {"method": "Calculated by the harmonic theory of Allen and Feldman, in r²SCAN+rVV10 without spin, by our plane-wave PAW DFT code. That relaxed each cell's atoms again at its volume, to 0.003 eV/Å, and found its force constants by perturbation theory, at 500 eV and Γ. They were interpolated to 4×4×4 wavevectors, with the long-ranged forces of the Born charges. A mode's diffusivity sums its couplings to the others by the heat flux, and we gave that sum's delta function a Gaussian's standard deviation of 1.1 to 1.2 meV, which is four spacings of the lower half of the modes. The modes have Bose–Einstein statistics, and the structure is frozen at every temperature. Anharmonicity, the long free paths of sound waves, any electrons' heat and a film's interfaces are left out.", "known_error": "It usually reads low, and it failed its check on films. For about 55 bulk oxide glasses at room temperature, it gave a median 0.8 of the measured value, and 0.65 to 1.1 for eight in ten. About a quarter of those were measured as diffusivities, which we multiplied by our own heat capacities. For 19 oxide and nitride films the median was 0.8 too, but that range was 0.5 to 1.6, and it predicted the changes between one laboratory's films no better than assuming none. In–Zn and In–Ga–Zn oxides read 0.45 to 0.75, and no oxide of Hf or Zr could be checked. Other temperatures are nearly unchecked, and the cold values can be much lower still, as Si₃N₄'s was at 100 K.", "numerical_tests": "In tests on three to fourteen oxide cells each, other k-points, a higher cutoff or HSE06 moved the value at 300 K by under 2%. Twice the atoms moved Al₂O₃'s by 2%, and SiO₂'s by −1 ± 8%. VASP's force constants, with our own sum, agreed within 3% in two cells.", "cautions": ["Some of these results are doubtful; see the notes after them."], "at_300_k_w_per_m_k": 1.0, "its_standard_error_over_the_cells": 0.01, "by_cell_at_300_k_w_per_m_k": {"1": 1.03, "2": 0.96, "3": 1.03, "4": 0.973, "5": 1.01, "6": 1.03}, "thermal_diffusivity_at_300_k_mm2_per_s": 0.399, "by_temperature_w_per_m_k": {"100 K": 0.433, "150 K": 0.649, "200 K": 0.809, "250 K": 0.923, "300 K": 1.0, "400 K": 1.11, "500 K": 1.16, "600 K": 1.2}, "notes_on_the_results": {"cautions": ["In cell 6, some interpolated modes away from Γ are imaginary, and are left out."]}}, "minimum_thermal_conductivity": {"method": "Cahill and Pohl's formula, for comparison, with the speeds of sound from Voigt's averages of VASP's r²SCAN+rVV10 elastic constants. For those a learned potential proposed how the ions follow a strain.", "known_error": "For about 75 oxides and nitrides, the value at 300 K was a median 1.0 times the measured one, and 0.7 to 1.6 for eight in ten. Such cells' Young's moduli average about a fifth under the measured ones, so the speeds are probably a tenth low.", "longitudinal_and_transverse_speeds_km_per_s": [5.65, 2.98], "at_300_k_w_per_m_k": 1.1, "at_high_temperature_w_per_m_k": 1.2}, "thermodynamics": {"method": "Our harmonic sums over the same r²SCAN+rVV10 modes of our DFT code, at constant volume.", "known_error": "They weren't checked against measurements. They leave out anharmonicity, expansion, the glass transition and the configurational entropy.", "heat_capacity_j_per_g_k": {"100 K": 0.197, "150 K": 0.307, "200 K": 0.394, "250 K": 0.459, "300 K": 0.506, "400 K": 0.567, "500 K": 0.602, "600 K": 0.623}, "vibrational_entropy_at_300_k_j_per_k_and_mole_of_atoms": 18.9, "zero_point_energy_mev_per_atom": 70.4}, "vibrations": {"method": "Our sums over the same harmonic r²SCAN+rVV10 modes and Allen–Feldman diffusivities of our DFT code, with the cells pooled. A participation ratio is 1 where all atoms share a mode's energy equally.", "known_error": "They weren't checked against measurements. In four cells of various glasses, VASP's wavenumbers agreed within about 5 cm⁻¹ (root mean square). So small a cell describes the lowest band poorly, and overstates a localised mode's participation ratio.", "columns": ["per cent of the modes", "their mean diffusivity in mm²/s", "per cent of the conductivity at 300 K", "their mean participation ratio at Γ", "per cent of the infrared intensity at Γ, by the Born charges of every cell"], "by_wavenumber_per_cm": {"0 to 50": [1.8, 0.696, 4.2, 0.07, 0.2], "50 to 100": [6.5, 0.387, 8.3, 0.14, 1.2], "100 to 150": [7.1, 0.457, 10.6, 0.41, 2.4], "150 to 200": [8.5, 0.46, 12.4, 0.45, 4.6], "200 to 250": [8.9, 0.443, 12.1, 0.45, 6.8], "250 to 300": [8.6, 0.429, 10.7, 0.46, 8.6], "300 to 350": [8.3, 0.411, 9.4, 0.46, 10.8], "350 to 400": [7.7, 0.39, 7.8, 0.45, 10.9], "400 to 450": [7.5, 0.349, 6.3, 0.42, 9.2], "450 to 500": [7.0, 0.313, 4.9, 0.4, 10.5], "500 to 550": [6.2, 0.309, 3.9, 0.37, 8.9], "550 to 600": [5.2, 0.299, 2.9, 0.35, 8.2], "600 to 650": [4.3, 0.286, 2.1, 0.32, 5.7], "650 to 700": [2.7, 0.303, 1.2, 0.31, 3.7], "700 to 750": [2.3, 0.342, 1.1, 0.3, 1.8], "750 to 800": [2.8, 0.313, 1.0, 0.26, 2.1], "800 to 850": [2.4, 0.303, 0.8, 0.2, 2.3], "850 to 900": [1.4, 0.261, 0.3, 0.13, 1.4], "900 to 950": [0.8, 0.172, 0.1, 0.06, 0.8]}}, "dielectric_response": {"method": "Perturbation theory in r²SCAN+rVV10 by our DFT code, on a shifted 2×2×2 mesh, with the ions' part from the harmonic modes at Γ. One soft mode can dominate that part in a cell, so these are medians over every cell.", "known_error": "These weren't themselves checked against measurements. In 356 oxide cells both constants were a median 2% above those of a method in VASP, whose static constant erred by about 25% against measured oxides. That one was 1.6 to 1.8 times too high for five of nine films with much La or Zr, and only 0.4 to 0.6 of the four highest measured constants, those of Nb₂O₅, SrTa₂O₆, LaLuO₃ and a bismuth borate.", "electronic_dielectric_constant": 5.65, "static_dielectric_constant": 34.3, "mean_born_charges_e": {"Bi": 4.76, "O": -2.73, "Ti": 5.31}}, "run_times": ["r²SCAN+rVV10 relaxation, perturbation theory with a field and Allen–Feldman sums in our DFT code, 6 runs (99 atoms): 385 to 626 s each on 16 vCPUs (AMD EPYC)."]}